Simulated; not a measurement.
{"subject": "Diffusion of Ta along the coincidence interface of Cu(111) with Ti-terminated TiN(111)", "series": ["Solutes and the host's own atoms diffusing along the coincidence interface of Cu(111) with Ti-terminated TiN(111), in which the moving element changes", "Diffusion of Ta along interfaces of Cu (fcc), in which the liner or cap changes"], "method": "Plane-wave PAW r²SCAN, at a cutoff of 510 eV, with no spin–orbit coupling, zero-point energy, tunnelling or entropy. The periodic cell has 147 sites and one defect, 8.8 Å from its images. Its size is fixed, as are the atoms at its second interface, 14.7 Å away through the Cu and 9.6 Å on the other side. The perfect crystal's cell has 108 sites, and meshes that are about as dense. A learned potential proposed the defect's forms and the hops between them, some of several atoms at once, from 4.5 Å into the Cu, where heights are negative, to 1.0 Å beyond the interface. The guest wasn't tried on the sites of the TiN or inside that, where it may lie lower. An optimiser of ours then relaxed on r²SCAN's forces the forms that might be lowest, and the forms and saddles of the lowest routes, aiming at 0.03 eV/Å, on 6 k-points and with a Gaussian smearing of 0.25 eV. Hops in which atoms pass from site to site in a ring round the cell were left out. Each relaxed hop was traced from end to end, in steps that move no atom by more than about 1 Å, so a short one may have no points but its ends and its top. No frequencies were calculated. Each energy is a single point on 35 k-points, with a search for lower electronic states, extrapolated from a smearing of 0.15 eV. There the program solves a few k-points and interpolates to the rest, and the search's trials take a coarser mesh. The other methods are such single points on r²SCAN's deciding structures, on 35 k-points, scaled to their own volume of Cu: PBEsol (480 eV, lengths × 0.9964) and RPBE (480 eV, lengths × 1.0269). Lengths, charges and moments are r²SCAN's. A route is a chain of hops that carries Ta on without end, at least partly along the named direction, and its migration barrier is its highest point over that defect's lowest form. A guest and its vacancy or extra atom travel together, within about half the cell's width, so routes on which they part are left out. Each activation energy counts from the lowest state in its own cell, so where the interface binds the mover it can have a higher one than the crystal and still carry more. An activation energy adds the cost of forming that defect from the lowest state of Ta in the same cell, with the host's atoms taken from or given to the perfect crystal.", "known_errors": "In random cases without a gap, a second search, twice as hard and on another potential, changed the easiest direction's value by 0.03 eV on average (2% of the mean value), and by over 0.1 eV in 4 of 32, and the other direction's by 0.02 eV on average (1% of the mean value), and by over 0.1 eV in 3 of 32. In tests, mostly of metals' grain boundaries, a new search in a cell of about twice the area changed the easiest direction's value by 0.15 eV on average (8% of the mean value), and by over 0.1 eV in 7 of 12, and the other direction's by 0.13 eV on average (6% of the mean value), and by over 0.1 eV in 3 of 11. One ordered boundary or interface at 0 K isn't a real one, which is more disordered and has many routes.", "lab_check": "This sort missed its lab check, of activation energies along wires' interfaces. Differences between liners or caps were off by 0.39 eV, or 128% of their measured size. Real liners and caps are often amorphous, and ours are crystals.", "clean_interface": {"method": "r²SCAN", "surface_cells_of_wire_and_partner": [4, 3], "angle_between_their_shortest_lattice_vectors_deg": 30.0, "wire_strain_percent": 0, "partner_principal_strains_percent": [-2.4, -2.4], "wire_thickness_A": 14.7, "partner_thickness_A": 9.6, "wire_atoms_in_a_full_layer": 12, "wire_atoms_added_at_the_interface": 0, "wires_outer_layers": [{"atoms": 12, "spacing_from_the_partners_first_layer_A": 2.27}], "pairs_across_the_interface": {"Cu-N": {"shortest_A": 3.52}, "Cu-Ti": {"shortest_A": 2.5, "within_3.5_A": {"pairs_per_nm2": 54.2, "mean_A": 2.87}}}, "work_of_separation_J_m2": 3.65, "work_of_parting_one_layer_within_the_wire_J_m2": 3.0, "found_by": "learned potentials' searches over translations and the number of the wire's atoms, with the lowest forms relaxed in r²SCAN. The orientation and termination were chosen, and the interface was kept sharp."}, "doubts": ["Some of these results are doubtful; see the notes after them."], "in_the_perfect_crystal": [{"defect": "Ta on a site", "searched": {"PET-MAD": {"starts": 5, "forms": 1}, "r²SCAN": {"forms": 1}}, "forms": [{"form": "A", "Ta": {"neighbours_A": {"Cu": [2.59, 2.59, 2.59, 2.59, 2.59, 2.59, 2.59, 2.59, 2.59, 2.59, 2.59, 2.59]}, "next_atom_beyond_those_A": 3.57, "Voronoi_volume_A3": 12.3, "from_the_nearest_Cu_site_A": 0.0, "Bader_charge_e": 1.17, "moment_muB": 0.0}, "over_the_lowest_form_eV": {"r²SCAN": 0.0}}], "lowest_form_over_the_lowest_state_of_Ta_here_eV": {"r²SCAN": 0.0, "PBEsol": 0.0, "RPBE": 0.0}}, {"defect": "Ta in place of Cu, with one Cu vacancy", "searched": {"PET-MAD": {"starts": 20, "forms": 6, "paths": 8}, "r²SCAN": {"forms": 6, "paths": 2}}, "forms": [{"form": "A", "Ta": {"neighbours_A": {"Cu": [2.59, 2.59, 2.59, 2.59, 2.59, 2.59, 2.59, 2.59, 2.6, 2.6, 2.6, 2.6]}, "next_atom_beyond_those_A": 3.57, "Voronoi_volume_A3": 12.3, "from_the_nearest_Cu_site_A": 0.01, "Bader_charge_e": 1.17, "moment_muB": 0.0}, "emptiest_Cu_site_before_it_was_emptied": {"neighbours_A": {"Cu": [2.53, 2.53, 2.53, 2.53, 2.53, 2.53, 2.53, 2.53, 2.53, 2.53, 2.53, 2.53]}, "next_atom_beyond_those_A": 3.58, "Voronoi_volume_A3": 11.4}, "nearest_atom_to_that_site_now_A": 2.48, "Ta_to_that_A": 6.68, "over_the_lowest_form_eV": {"r²SCAN": 0.0}}, {"form": "B", "Ta": {"neighbours_A": {"Cu": [2.55, 2.55, 2.55, 2.55, 2.58, 2.58, 2.64, 2.64, 2.64, 2.64, 2.67]}, "next_atom_beyond_those_A": 3.39, "Voronoi_volume_A3": 13.5, "from_the_nearest_Cu_site_A": 0.16, "Bader_charge_e": 1.19, "moment_muB": 0.0}, "emptiest_Cu_site_before_it_was_emptied": {"neighbours_A": {"Cu": [2.53, 2.53, 2.53, 2.53, 2.53, 2.53, 2.53, 2.53, 2.53, 2.53, 2.53, 2.53]}, "next_atom_beyond_those_A": 3.58, "Voronoi_volume_A3": 11.4}, "nearest_atom_to_that_site_now_A": 2.36, "Ta_to_that_A": 2.36, "over_the_lowest_form_eV": {"r²SCAN": 0.01}}, {"form": "C", "Ta": {"neighbours_A": {"Cu": [2.58, 2.58, 2.58, 2.58, 2.59, 2.59, 2.6, 2.6, 2.6, 2.6, 2.61, 2.62]}, "next_atom_beyond_those_A": 3.55, "Voronoi_volume_A3": 12.3, "from_the_nearest_Cu_site_A": 0.03, "Bader_charge_e": 1.18, "moment_muB": 0.0}, "emptiest_Cu_site_before_it_was_emptied": {"neighbours_A": {"Cu": [2.53, 2.53, 2.53, 2.53, 2.53, 2.53, 2.53, 2.53, 2.53, 2.53, 2.53, 2.53]}, "next_atom_beyond_those_A": 3.58, "Voronoi_volume_A3": 11.4}, "nearest_atom_to_that_site_now_A": 2.41, "Ta_to_that_A": 5.03, "over_the_lowest_form_eV": {"r²SCAN": 0.02}}, {"form": "D", "Ta": {"neighbours_A": {"Cu": [2.58, 2.58, 2.58, 2.59, 2.59, 2.59, 2.59, 2.59, 2.59, 2.59, 2.59, 2.59]}, "next_atom_beyond_those_A": 3.57, "Voronoi_volume_A3": 12.2, "from_the_nearest_Cu_site_A": 0.0, "Bader_charge_e": 1.17, "moment_muB": 0.0}, "emptiest_Cu_site_before_it_was_emptied": {"neighbours_A": {"Cu": [2.53, 2.53, 2.53, 2.53, 2.53, 2.53, 2.53, 2.53, 2.53, 2.53, 2.53, 2.53]}, "next_atom_beyond_those_A": 3.58, "Voronoi_volume_A3": 11.4}, "nearest_atom_to_that_site_now_A": 2.48, "Ta_to_that_A": 3.58, "over_the_lowest_form_eV": {"r²SCAN": 0.06}}], "lowest_form_over_the_lowest_state_of_Ta_here_eV": {"r²SCAN": 1.12, "PBEsol": 1.22, "RPBE": 0.97}, "main_hops": [{"hop": 1, "between_forms": ["B", "B"], "atoms_that_move_A": [["Ta", 2.2]], "Ta_at_the_top": {"neighbours_A": {"Cu": [2.45, 2.45, 2.45, 2.45, 2.75, 2.75, 2.75, 2.75]}, "next_atom_beyond_those_A": 3.27, "Voronoi_volume_A3": 15.1, "Bader_charge_e": 1.21, "moment_muB": 0.0}, "top_over_its_two_ends_eV": {"r²SCAN": [0.76, 0.76]}, "top_over_the_lowest_form_eV": {"r²SCAN": 0.77}}], "lowest_route_in_any_direction": {"hops_in_a_repeat": 5, "repeat_A": 2.53, "highest_hop": 1, "migration_barrier_eV": {"r²SCAN": 0.77, "PBEsol": 0.75, "RPBE": 0.79}}}, {"defect": "Ta as an interstitial, or on a site beside an interstitial Cu atom", "not_calculated": "The learned potential put this defect's forms, and any routes that it found, over 1 eV above another's."}], "at_the_interface": [{"defect": "Ta on a site", "searched": {"PET-MAD": {"starts": 20, "forms": 4}, "r²SCAN": {"forms": 3}}, "forms": [{"form": "A", "Ta": {"height_A": -1.18, "neighbours_A": {"Cu": [2.52, 2.56, 2.61, 2.61, 2.61, 2.61, 2.62, 2.63, 2.63], "Ti": [2.57]}, "next_atom_beyond_those_A": 3.17, "Voronoi_volume_A3": 13.4, "from_the_nearest_Cu_site_A": 0.13, "Bader_charge_e": 0.63, "moment_muB": 0.0}, "over_the_lowest_form_eV": {"r²SCAN": 0.0}}], "lowest_form_over_the_lowest_state_of_Ta_here_eV": {"r²SCAN": 0.0, "PBEsol": 0.0, "RPBE": 0.0}}, {"defect": "Ta in place of Cu, with one Cu vacancy", "searched": {"PET-MAD": {"starts": 96, "forms": 75, "paths": 281}, "r²SCAN": {"forms": 15, "paths": 12, "further_tops_looked_at": 13}}, "forms": [{"form": "A", "Ta": {"height_A": -1.16, "neighbours_A": {"Cu": [2.53, 2.58, 2.63, 2.64, 2.64, 2.64, 2.65, 2.65, 2.67], "Ti": [2.62]}, "next_atom_beyond_those_A": 2.96, "Voronoi_volume_A3": 13.8, "from_the_nearest_Cu_site_A": 0.34, "Bader_charge_e": 0.57, "moment_muB": 0.0}, "emptiest_Cu_site_before_it_was_emptied": {"height_A": -1.16, "neighbours_A": {"Cu": [2.4, 2.49, 2.53, 2.53, 2.54, 2.54, 2.54, 2.59, 2.66], "Ti": [2.5]}, "next_atom_beyond_those_A": 3.12, "Voronoi_volume_A3": 12.5}, "nearest_atom_to_that_site_now_A": 1.83, "Ta_to_that_A": 3.93, "over_the_lowest_form_eV": {"r²SCAN": 0.0}}, {"form": "B", "Ta": {"height_A": -1.16, "neighbours_A": {"Cu": [2.53, 2.55, 2.57, 2.58, 2.64, 2.64, 2.66, 2.75], "Ti": [2.62, 2.93]}, "next_atom_beyond_those_A": 3.32, "Voronoi_volume_A3": 14.7, "from_the_nearest_Cu_site_A": 0.43, "Bader_charge_e": 0.49, "moment_muB": 0.0}, "emptiest_Cu_site_before_it_was_emptied": {"height_A": -1.16, "neighbours_A": {"Cu": [2.4, 2.49, 2.53, 2.53, 2.54, 2.54, 2.54, 2.59, 2.66], "Ti": [2.5]}, "next_atom_beyond_those_A": 3.12, "Voronoi_volume_A3": 12.5}, "nearest_atom_to_that_site_now_A": 2.17, "Ta_to_that_A": 2.2, "over_the_lowest_form_eV": {"r²SCAN": 0.06}}, {"form": "C", "Ta": {"height_A": -1.15, "neighbours_A": {"Cu": [2.57, 2.57, 2.59, 2.61, 2.62, 2.63, 2.64, 2.65, 2.66], "Ti": [2.62]}, "next_atom_beyond_those_A": 2.95, "Voronoi_volume_A3": 13.6, "from_the_nearest_Cu_site_A": 0.3, "Bader_charge_e": 0.55, "moment_muB": 0.0}, "emptiest_Cu_site_before_it_was_emptied": {"height_A": -1.16, "neighbours_A": {"Cu": [2.4, 2.49, 2.53, 2.53, 2.54, 2.54, 2.54, 2.59, 2.66], "Ti": [2.5]}, "next_atom_beyond_those_A": 3.12, "Voronoi_volume_A3": 12.5}, "nearest_atom_to_that_site_now_A": 1.92, "Ta_to_that_A": 3.94, "over_the_lowest_form_eV": {"r²SCAN": 0.09}}, {"form": "D", "Ta": {"height_A": -1.18, "neighbours_A": {"Cu": [2.45, 2.58, 2.6, 2.63, 2.7, 2.73, 2.74, 2.76], "Ti": [2.62, 2.92]}, "next_atom_beyond_those_A": 3.23, "Voronoi_volume_A3": 14.6, "from_the_nearest_Cu_site_A": 0.72, "Bader_charge_e": 0.55, "moment_muB": -0.0}, "emptiest_Cu_site_before_it_was_emptied": {"height_A": -1.16, "neighbours_A": {"Cu": [2.4, 2.49, 2.53, 2.53, 2.54, 2.54, 2.54, 2.59, 2.66], "Ti": [2.5]}, "next_atom_beyond_those_A": 3.12, "Voronoi_volume_A3": 12.5}, "nearest_atom_to_that_site_now_A": 1.33, "Ta_to_that_A": 2.02, "host_atoms_well_off_their_sites": 4, "over_the_lowest_form_eV": {"r²SCAN": 0.32}}, {"form": "E", "Ta": {"height_A": -1.19, "neighbours_A": {"Cu": [2.44, 2.57, 2.6, 2.63, 2.69, 2.73, 2.75, 2.77], "Ti": [2.62, 2.92]}, "next_atom_beyond_those_A": 3.24, "Voronoi_volume_A3": 14.6, "from_the_nearest_Cu_site_A": 1.26, "Bader_charge_e": 0.55, "moment_muB": -0.0}, "emptiest_Cu_site_before_it_was_emptied": {"height_A": -1.16, "neighbours_A": {"Cu": [2.4, 2.49, 2.53, 2.53, 2.54, 2.54, 2.54, 2.59, 2.66], "Ti": [2.5]}, "next_atom_beyond_those_A": 3.12, "Voronoi_volume_A3": 12.5}, "nearest_atom_to_that_site_now_A": 1.33, "Ta_to_that_A": 3.2, "host_atoms_well_off_their_sites": 6, "over_the_lowest_form_eV": {"r²SCAN": 0.33}}], "main_hops": [{"hop": 1, "between_forms": ["one that isn't listed", "A"], "atoms_that_move_A": [["Cu", 2.61]], "Cu_at_the_top": {"height_A": -1.04, "neighbours_A": {"Cu": [2.32, 2.32, 2.38, 2.73, 2.84, 2.85], "Ti": [2.55, 2.68]}, "next_atom_beyond_those_A": 3.12, "Voronoi_volume_A3": 14.6, "Bader_charge_e": -0.42, "moment_muB": 0.0}, "top_over_the_lowest_form_eV": {"r²SCAN": 0.63}}, {"hop": 2, "between_forms": ["D", "B"], "atoms_that_move_A": [["Ta", 1.63], ["Cu", 1.28], ["Cu", 1.07], ["Cu", 0.95]], "Ta_at_the_top": {"height_A": -1.16, "neighbours_A": {"Cu": [2.45, 2.56, 2.64, 2.67, 2.75, 2.94, 2.95, 2.99], "Ti": [2.65, 2.96, 2.99]}, "next_atom_beyond_those_A": 3.28, "Voronoi_volume_A3": 15.6, "Bader_charge_e": 0.44, "moment_muB": -0.0}, "top_over_its_two_ends_eV": {"r²SCAN": [0.32, 0.57]}, "top_over_the_lowest_form_eV": {"r²SCAN": 0.64}}, {"hop": 3, "between_forms": ["C", "one that isn't listed"], "atoms_that_move_A": [["Cu", 2.17], ["Cu", 2.16]], "Cu_at_the_top": {"height_A": -1.02, "neighbours_A": {"Cu": [2.35, 2.39, 2.43, 2.65, 2.68, 2.93, 2.95, 2.96], "Ti": [2.63, 2.72, 2.84]}, "next_atom_beyond_those_A": 3.28, "Voronoi_volume_A3": 14.0, "Bader_charge_e": -0.41, "moment_muB": 0.0}, "top_over_the_lowest_form_eV": {"r²SCAN": 0.65}}, {"hop": 4, "between_forms": ["E", "B"], "atoms_that_move_A": [["Cu", 1.36], ["Cu", 1.34], ["Cu", 1.29], ["Cu", 1.03], ["Ta", 0.96]], "Ta_at_the_top": {"height_A": -1.16, "neighbours_A": {"Cu": [2.45, 2.48, 2.5, 2.7, 2.78, 2.84, 2.91, 3.02, 3.04], "Ti": [2.67, 2.93, 3.01]}, "next_atom_beyond_those_A": 3.41, "Voronoi_volume_A3": 15.2, "Bader_charge_e": 0.45, "moment_muB": -0.0}, "top_over_its_two_ends_eV": {"r²SCAN": [0.34, 0.61]}, "top_over_the_lowest_form_eV": {"r²SCAN": 0.67}}], "lowest_route_along_[-101]": {"highest_hop": 4, "migration_barrier_eV": {"r²SCAN": 0.67, "PBEsol": 0.69, "RPBE": 0.6}}, "lowest_route_along_[1-21]": {"highest_hop": 4, "migration_barrier_eV": {"r²SCAN": 0.67, "PBEsol": 0.69, "RPBE": 0.6}}}, {"defect": "Ta as an interstitial, or on a site beside an interstitial Cu atom", "searched": {"PET-MAD": {"starts": 110, "forms": 33, "paths": 266}, "r²SCAN": {"forms": 1, "further_tops_looked_at": 2}}, "forms": [{"form": "A", "Ta": {"height_A": -1.17, "neighbours_A": {"Cu": [2.48, 2.52, 2.53, 2.56, 2.62, 2.65, 2.65, 2.68, 2.72], "Ti": [2.8, 2.83, 2.94]}, "next_atom_beyond_those_A": 3.41, "Voronoi_volume_A3": 13.3, "from_the_nearest_Cu_site_A": 0.21, "moment_muB": 0.0}, "Cu_atom_farthest_off_a_site": {"height_A": -3.93, "neighbours_A": {"Cu": [2.11, 2.2, 2.23, 2.25, 2.26, 2.48, 2.54, 2.55, 2.67, 2.69]}, "next_atom_beyond_those_A": 3.42, "Voronoi_volume_A3": 10.0, "from_the_nearest_Cu_site_A": 1.12}, "Ta_to_that_A": 4.26, "host_atoms_well_off_their_sites": 2, "over_the_lowest_form_eV": {"r²SCAN": 0.0}}], "main_hops": [], "lowest_route_along_[-101]": "None was finished.", "lowest_route_along_[1-21]": "None was finished."}], "result": {"in the perfect crystal": {"carried_in_r²SCAN_by": "Ta in place of Cu, with one Cu vacancy", "activation_energy_eV": {"r²SCAN": 1.89, "PBEsol": 1.97, "RPBE": 1.76}}, "along [-101]": {"carried_in_r²SCAN_by": "Ta in place of Cu, with one Cu vacancy", "activation_energy_eV": {"r²SCAN": 1.52, "PBEsol": 1.64, "RPBE": 1.43}}, "along [1-21]": {"carried_in_r²SCAN_by": "Ta in place of Cu, with one Cu vacancy", "activation_energy_eV": {"r²SCAN": 1.52, "PBEsol": 1.64, "RPBE": 1.43}}, "segregation_energy_eV_negative_if_bound": {"r²SCAN": -0.51, "PBEsol": -0.42, "RPBE": -0.51}, "easiest_top_over_the_lowest_state_in_the_perfect_crystal_eV": {"r²SCAN": 1.01, "PBEsol": 1.22, "RPBE": 0.92}, "easiest_direction_less_the_perfect_crystal_eV": {"r²SCAN": -0.37, "PBEsol": -0.33, "RPBE": -0.33}, "agreement": "The methods agree on the sign. In r²SCAN, PBEsol and RPBE the activation energy is lower along the interface. They span 0.04 eV, or 11% of the largest.", "with_the_segregation_energy_counted": {"about": "That difference plus the segregation energy is the change in the activation energy of the flux of Ta, while it's dilute and in equilibrium with the perfect crystal. A strongly bound one soon fills its sites, and then gains less.", "easiest_direction_less_the_perfect_crystal_eV": {"r²SCAN": -0.88, "PBEsol": -0.75, "RPBE": -0.84}, "agreement": "The methods agree on the sign. In r²SCAN, PBEsol and RPBE that flux has a lower activation energy along the interface. They span 0.13 eV, or 15% of the largest."}, "log10_rates": {"about": "The common logarithm of (kT/h) exp(−E/kT), per second, with that activation energy as E. The prefactor is assumed, and entropies and correlation are left out, so it may be off by a few powers of ten.", "at_100_C": {"easiest direction": {"r²SCAN": -7.6, "PBEsol": -9.3, "RPBE": -6.4, "spread": 2.9}, "perfect crystal": {"r²SCAN": -12.6, "PBEsol": -13.7, "RPBE": -10.9, "spread": 2.8}}, "at_400_C": {"easiest direction": {"r²SCAN": 1.8, "PBEsol": 0.9, "RPBE": 2.4, "spread": 1.5}, "perfect crystal": {"r²SCAN": -1.0, "PBEsol": -1.6, "RPBE": -0.0, "spread": 1.6}}}}, "structures": {"of": "Ta in place of Cu, with one Cu vacancy, at the interface, relaxed in r²SCAN", "cell_A": [[7.5849, 4.3791, 0.0], [-7.5849, 4.3791, 0.0], [0.0, 0.0, 24.2582]], "interface_at_z_A": 12.13, "symbols": "N N N Ti Ti Ti N N N Ti Ti Ti N N N Ti Ti Ti Cu Cu Cu Cu Cu Cu Cu Cu Cu Cu Cu Cu Ti Ti Ti N N N Ti Ti Ti N N N Ti Ti Ti Ti Ti Ti N N N Ti Ti Ti N N N Ti Ti Ti Ti Ti Ti N N N Ti Ti Ti N N N Ti Ti Ti Cu Cu Cu Cu Cu Cu Cu Cu Cu Cu Cu Cu Cu Cu Cu Cu Cu Cu Cu Cu Cu Cu Cu Cu Cu Cu Cu Cu Cu Cu Cu Cu Cu Cu Cu Cu Cu Cu Cu Cu Cu Cu Cu Cu Cu Cu Cu Cu Cu Cu Cu Cu Cu Cu Cu Cu Cu Cu Cu Cu Cu Cu Cu Cu Cu Cu Cu Cu Cu Cu Ta", "lowest_form_A": [[-1.7, 2.94, 19.38], [0.83, 1.48, 19.42], [3.36, 0.02, 19.42], [2.54, 1.51, 20.56], [-2.52, 4.37, 20.56], [-0.04, 2.94, 20.56], [-4.22, 7.32, 19.38], [-1.7, 5.86, 19.42], [0.83, 4.4, 19.42], [0.01, 5.89, 20.56], [-5.05, 8.75, 20.56], [-2.57, 7.32, 20.56], [0.83, 7.32, 19.38], [3.36, 5.86, 19.42], [5.89, 4.4, 19.42], [5.06, 5.89, 20.56], [0.01, 8.75, 20.56], [2.49, 7.32, 20.56], [0.97, 2.94, 22.84], [2.03, 0.63, 22.84], [4.56, 0.86, 22.84], [-1.7, 2.94, 22.77], [-1.56, 7.32, 22.84], [-0.5, 5.01, 22.84], [2.03, 5.24, 22.84], [-4.22, 7.32, 22.77], [3.5, 7.32, 22.84], [4.56, 5.01, 22.84], [7.08, 5.24, 22.84], [0.83, 7.32, 22.77], [2.53, 1.52, 13.25], [-2.53, 4.36, 13.26], [-0.04, 2.91, 13.33], [-0.88, 1.43, 14.41], [1.68, 0.02, 14.4], [1.66, 2.92, 14.49], [3.36, 0.01, 15.63], [-1.7, 2.92, 15.63], [0.83, 1.45, 15.65], [-0.02, 0.01, 16.91], [-0.02, 2.93, 16.92], [2.52, 1.47, 16.91], [1.67, 2.93, 18.19], [-0.85, 1.47, 18.18], [1.68, 0.02, 18.19], [0.03, 5.84, 13.25], [-5.1, 8.73, 13.31], [-2.56, 7.28, 13.28], [-3.38, 5.83, 14.43], [-0.86, 4.4, 14.42], [-0.85, 7.3, 14.41], [0.83, 4.39, 15.66], [-4.22, 7.3, 15.66], [-1.7, 5.84, 15.64], [-2.54, 4.38, 16.91], [-2.54, 7.31, 16.92], [-0.01, 5.85, 16.92], [-0.86, 7.32, 18.18], [-3.38, 5.85, 18.19], [-0.85, 4.4, 18.19], [5.04, 5.83, 13.11], [-0.0, 8.75, 13.26], [2.5, 7.3, 13.27], [1.68, 5.84, 14.44], [4.21, 4.38, 14.4], [4.2, 7.28, 14.4], [5.88, 4.39, 15.62], [0.84, 7.31, 15.64], [3.37, 5.84, 15.62], [2.52, 4.39, 16.92], [2.52, 7.31, 16.91], [5.05, 5.85, 16.91], [4.2, 7.31, 18.18], [1.68, 5.85, 18.19], [4.21, 4.4, 18.18], [2.13, 2.24, 0.65], [3.38, 0.08, 0.66], [0.82, 0.07, 0.66], [-0.41, 2.29, 0.65], [3.39, 1.59, 2.72], [2.12, 3.77, 2.72], [-0.41, 3.78, 2.72], [0.86, 1.58, 2.71], [-0.38, 0.9, 4.78], [-1.66, 3.09, 4.78], [0.87, 3.09, 4.77], [2.14, 0.9, 4.78], [0.9, 0.19, 6.83], [-0.38, 2.4, 6.82], [2.15, 2.41, 6.83], [3.41, 0.22, 6.87], [-0.4, 3.9, 8.84], [0.88, 1.68, 8.85], [3.37, 1.76, 8.96], [2.23, 3.95, 8.84], [2.03, 0.81, 10.93], [-0.43, 1.08, 11.01], [-1.63, 3.18, 11.06], [-0.39, 6.62, 0.66], [0.85, 4.45, 0.66], [-1.71, 4.45, 0.66], [-2.94, 6.67, 0.65], [0.87, 5.96, 2.72], [-0.41, 8.15, 2.73], [-2.93, 8.15, 2.72], [-1.67, 5.96, 2.72], [-2.93, 5.29, 4.78], [-4.18, 7.47, 4.78], [-1.65, 7.47, 4.8], [-0.39, 5.28, 4.78], [-1.66, 4.62, 6.82], [-2.92, 6.8, 6.86], [-0.37, 6.78, 6.87], [0.89, 4.59, 6.83], [-2.85, 8.32, 8.94], [-1.68, 6.14, 8.9], [0.89, 6.04, 8.97], [-0.33, 8.28, 8.93], [-1.52, 7.67, 11.02], [-0.58, 5.35, 10.91], [-3.04, 5.59, 11.05], [-3.97, 7.84, 11.07], [4.66, 6.62, 0.66], [5.9, 4.45, 0.66], [3.35, 4.45, 0.66], [2.12, 6.67, 0.65], [5.93, 5.96, 2.72], [4.65, 8.15, 2.73], [2.12, 8.15, 2.72], [3.39, 5.96, 2.72], [2.15, 5.28, 4.78], [0.88, 7.46, 4.78], [3.4, 7.47, 4.8], [4.68, 5.29, 4.78], [3.45, 4.61, 6.83], [2.15, 6.76, 6.87], [4.69, 6.8, 6.87], [5.96, 4.6, 6.87], [2.17, 8.21, 8.91], [3.48, 6.11, 8.96], [5.95, 6.11, 8.94], [4.71, 8.33, 8.94], [3.57, 7.66, 11.02], [2.32, 5.56, 11.07], [0.88, 7.46, 11.07], [1.04, 3.27, 10.97]], "top_of_the_easiest_route_A": [[-1.7, 2.94, 19.38], [0.83, 1.48, 19.42], [3.36, 0.02, 19.42], [2.54, 1.51, 20.56], [-2.52, 4.37, 20.56], [-0.04, 2.94, 20.56], [-4.22, 7.32, 19.38], [-1.7, 5.86, 19.42], [0.83, 4.4, 19.42], [0.01, 5.89, 20.56], [-5.05, 8.75, 20.56], [-2.57, 7.32, 20.56], [0.83, 7.32, 19.38], [3.36, 5.86, 19.42], [5.89, 4.4, 19.42], [5.06, 5.89, 20.56], [0.01, 8.75, 20.56], [2.49, 7.32, 20.56], [0.97, 2.94, 22.84], [2.03, 0.63, 22.84], [4.56, 0.86, 22.84], [-1.7, 2.94, 22.77], [-1.56, 7.32, 22.84], [-0.5, 5.01, 22.84], [2.03, 5.24, 22.84], [-4.22, 7.32, 22.77], [3.5, 7.32, 22.84], [4.56, 5.01, 22.84], [7.08, 5.24, 22.84], [0.83, 7.32, 22.77], [2.48, 1.51, 13.29], [-2.57, 4.38, 13.28], [-0.03, 2.93, 13.33], [-0.88, 1.46, 14.42], [1.65, 0.02, 14.41], [1.65, 2.94, 14.47], [3.34, 0.02, 15.65], [-1.72, 2.95, 15.66], [0.81, 1.47, 15.65], [-0.03, 0.02, 16.91], [-0.02, 2.94, 16.92], [2.51, 1.48, 16.92], [1.66, 2.94, 18.18], [-0.86, 1.47, 18.19], [1.67, 0.02, 18.18], [-0.06, 5.88, 13.24], [-5.13, 8.74, 13.26], [-2.56, 7.32, 13.24], [-3.4, 5.86, 14.42], [-0.89, 4.42, 14.43], [-0.88, 7.33, 14.41], [0.8, 4.41, 15.65], [-4.23, 7.32, 15.65], [-1.72, 5.86, 15.64], [-2.55, 4.4, 16.92], [-2.55, 7.32, 16.91], [-0.02, 5.86, 16.92], [-0.86, 7.32, 18.18], [-3.38, 5.85, 18.19], [-0.86, 4.4, 18.19], [5.01, 5.89, 13.25], [-0.03, 8.78, 13.16], [2.5, 7.32, 13.26], [1.64, 5.86, 14.4], [4.17, 4.4, 14.39], [4.17, 7.32, 14.44], [5.87, 4.4, 15.62], [0.81, 7.32, 15.63], [3.34, 5.86, 15.64], [2.5, 4.4, 16.91], [2.5, 7.32, 16.91], [5.03, 5.86, 16.91], [4.19, 7.32, 18.18], [1.67, 5.86, 18.18], [4.2, 4.4, 18.19], [2.2, 2.17, 0.64], [3.44, 0.0, 0.66], [0.88, -0.01, 0.66], [-0.34, 2.22, 0.66], [3.52, 1.45, 2.71], [2.25, 3.63, 2.72], [-0.28, 3.64, 2.72], [0.98, 1.44, 2.71], [-0.22, 0.69, 4.78], [-1.48, 2.9, 4.77], [1.05, 2.89, 4.76], [2.31, 0.7, 4.76], [1.1, -0.11, 6.76], [-0.15, 2.15, 6.8], [2.41, 2.17, 6.78], [3.63, -0.04, 6.85], [-0.1, 3.58, 8.89], [1.25, 1.3, 8.66], [3.68, 1.42, 8.93], [2.37, 3.56, 8.99], [0.52, 4.62, 11.06], [2.67, 0.35, 11.05], [-0.33, 6.55, 0.65], [0.91, 4.38, 0.65], [-1.65, 4.37, 0.66], [-2.87, 6.6, 0.66], [0.99, 5.81, 2.71], [-0.29, 8.0, 2.73], [-2.8, 8.02, 2.73], [-1.54, 5.83, 2.73], [-2.75, 5.09, 4.79], [-3.98, 7.28, 4.78], [-1.47, 7.27, 4.82], [-0.21, 5.08, 4.79], [-1.42, 4.36, 6.85], [-2.66, 6.53, 6.9], [-0.13, 6.52, 6.88], [1.12, 4.33, 6.85], [-2.64, 7.95, 9.07], [-1.29, 5.8, 8.94], [1.21, 5.76, 8.93], [-0.08, 8.02, 9.01], [-1.07, 7.12, 11.08], [-1.42, 3.15, 11.08], [-2.56, 5.31, 10.97], [-4.14, 7.15, 11.1], [4.73, 6.55, 0.65], [5.97, 4.38, 0.66], [3.42, 4.37, 0.66], [2.19, 6.6, 0.66], [6.04, 5.83, 2.72], [4.77, 8.01, 2.72], [2.24, 8.02, 2.71], [3.51, 5.82, 2.72], [2.33, 5.07, 4.79], [1.05, 7.24, 4.76], [3.57, 7.27, 4.78], [4.85, 5.08, 4.8], [3.66, 4.32, 6.89], [2.4, 6.5, 6.84], [4.92, 6.55, 6.83], [6.16, 4.34, 6.92], [2.45, 7.9, 8.91], [3.8, 5.79, 8.85], [6.29, 5.85, 8.93], [4.96, 8.04, 8.93], [3.92, 7.14, 11.03], [5.62, 4.94, 11.05], [2.91, 5.08, 10.94], [1.29, 7.07, 11.04], [0.73, 1.94, 10.97]]}, "notes_on_the_results": {"doubts": ["For Ta in place of Cu, with one Cu vacancy, at the interface: at its highest point in either direction the two sides have sheared by 0.4 Å, which one defect couldn't do to a wide interface, so that barrier may depend on the cell's width.", "For Ta as an interstitial, or on a site beside an interstitial Cu atom, at the interface: in this narrow cell its displaced atoms can form a row that closes on its own image, which is no lone defect. Such forms were set aside, with the hops whose proposed paths pass them, though one such form lies 2.27 eV lower in r²SCAN, at the relaxations' settings. ", "For Ta as an interstitial, or on a site beside an interstitial Cu atom, at the interface: the host can rebuild around it into a structure that is 1.69 eV lower in r²SCAN, at the relaxations' settings. That was set aside, so its forms here are only metastable, and a route through rebuilt ones might have a lower top."]}, "run_times": ["search for forms and paths on the learned potential PET-MAD, 23 runs (107 to 148 atoms): 2 to 4,444 s each on 8 vCPUs (AMD EPYC, Intel Xeon).", "search for forms and paths on the learned potential PET-MAD, 3 runs (146 to 148 atoms): 1,933 to 2,465 s each on 16 vCPUs (AMD EPYC, Intel Xeon).", "force constants on the learned potential PET-MAD, from which DFT's optimiser starts, 27 runs (146 to 148 atoms): 39 to 203 s each on 8 vCPUs (AMD EPYC, Intel Xeon).", "r²SCAN relaxations of forms, paths and saddles in the DFT code, 32 runs (146 to 148 atoms): 17 to 301 s each on one H100.", "r²SCAN single point, with a search for lower electronic states, in the DFT code, 13 runs (108 to 148 atoms): 28 to 87 s each on one H100.", "PBEsol stresses of the perfect crystal, for its lattice, in the DFT code (1 atoms): 4 s on 16 vCPUs (AMD EPYC).", "PBEsol single point, with a search for lower electronic states, in the DFT code, 7 runs (108 to 148 atoms): 23 to 37 s each on one H100.", "RPBE stresses of the perfect crystal, for its lattice, in the DFT code (1 atoms): 5 s on 16 vCPUs (AMD EPYC).", "RPBE single point, with a search for lower electronic states, in the DFT code, 7 runs (108 to 148 atoms): 26 to 40 s each on one H100.", "r²SCAN single point, with a search for lower electronic states, in the DFT code (147 atoms): 46 s on one H200.", "PBEsol single point, with a search for lower electronic states, in the DFT code (147 atoms): 26 s on one H200.", "RPBE single point, with a search for lower electronic states, in the DFT code (147 atoms): 28 s on one H200.", "r²SCAN relaxations of forms, paths and saddles in the DFT code, 8 runs (107 to 108 atoms): 246 to 1,042 s each on 16 vCPUs (AMD EPYC, AMD EPYC 9755, Intel Xeon 6975P-C, Intel Xeon Platinum 8488C).", "r²SCAN single point, with a search for lower electronic states, in the DFT code, 5 runs (107 atoms): 434 to 707 s each on 16 vCPUs (AMD EPYC, Intel Xeon, Intel Xeon 6975P-C).", "PBEsol single point, with a search for lower electronic states, in the DFT code, 3 runs (107 atoms): 462 to 711 s each on 16 vCPUs (AMD EPYC 9755, Intel Xeon 6975P-C, Intel Xeon Platinum 8488C).", "RPBE single point, with a search for lower electronic states, in the DFT code, 3 runs (107 atoms): 491 to 637 s each on 16 vCPUs (AMD EPYC 9755, Intel Xeon 6975P-C)."]}